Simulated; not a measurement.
{"material": "amorphous Zr₅₈Al₄₂ oxide", "family": "optical oxide films and glasses", "design": {"base": "Al", "second": "Zr", "second_percent": 58, "third": null, "third_percent": 0, "fourth": null, "fourth_percent": 0}, "nominal_atomic_percent": {"Al": 15.05, "O": 64.16, "Zr": 20.79}, "method": "One cell of this glass, which learned potentials quenched from the melt and DFT then relaxed. One cell's values scatter about the glass's. Springs kept the hot anions from pairing. So fast a quench leaves more disorder than a real glass has, and the composition may really crystallise or unmix. VASP then calculated the cells in r²SCAN+rVV10 at one k-point, without spin. A cell counts as relaxed if no force is over 0.15 eV/Å. A learned potential proposes how the ions follow a strain or a field, and directions in which it slides are pinned. That can leave one cell's modulus a fifth too high. The moduli are Voigt's averages, an upper bound. Neighbours are counted within 1.32 times the cation's usual distance to its three nearest anions, and their means are over the cations. The mean bond length averages each kind of bond's median. The formation energy is from the elements' crystals and molecules, whose runs had their own cutoff and k-meshes, with no correction. The electrons' responses are plain r²SCAN's. The spectrum is of independent electrons on a finer mesh, with the empty bands raised by HSE06's shift. Tauc's line is fitted where α is 30,000 to 200,000 per cm, and no gap is given where it ends well below the cells' lowest transitions. The index is at 633 nm, from ε∞ in a finite field, with that spectrum's dispersion.", "check_against_measurements": {"summary": "Against measurements on dense films and bulk glasses of oxides and oxynitrides, this method's mean error, and its root-mean-square error in a change, were: density 1% low and 5% (45 cases); Young's modulus 18% low and 21% (29 cases); index 1% high and 3% (34 cases); dielectric constant κ 3% low and 37% (76 cases); Tauc gap 13% low and 23% (31 cases, and 1 with no value). Over amorphous materials of all sorts, they were 1% high and 2% for 50 bond lengths, and 1% high and 13% for 53 coordination numbers. No formation energy or thermal conductivity was compared.", "properties": {"density": {"bar": "met", "least_change_taken_as_resolved": "12%"}, "Young's modulus": {"bar": "missed, with an error in a change of 21% (23% among films), against a bar of 11% and 64% for predicting no change", "least_change_taken_as_resolved": "26%"}, "refractive index": {"bar": "missed, with an error in a change of 4.1% among films, against a bar of 3.5% and 19% for predicting no change", "least_change_taken_as_resolved": "7%"}, "dielectric constant κ": {"bar": "missed, with an error in a change of 37% (45% among films), against a bar of 15% and 90% for predicting no change", "least_change_taken_as_resolved": "57%"}, "Tauc gap": {"bar": "missed, with an error in a change of 23%, against a bar of 9% and 39% for predicting no change", "least_change_taken_as_resolved": "26%"}, "mean bond length": {"bar": "missed, with an error in a change of 2.7% among films, against a bar of 2% and 22% for predicting no change", "least_change_taken_as_resolved": "4%"}, "mean coordination number": {"bar": "missed, with an error in a change of 13% (15% among films), against a bar of 10% and 69% for predicting no change", "least_change_taken_as_resolved": "17%"}}}, "known_limit": "In the comparison with measurements, five of nine films with much La or Zr had a calculated κ of 1.6 to 1.8 times the measured one, though two of LaLuO₃ had a third too little. So a rise in κ that comes from adding either may not be real.", "atoms_in_the_cell": {"Al": 16, "O": 66, "Zr": 21}, "density_g_per_cm3": 4.621, "youngs_modulus_gpa": 148.617, "mean_coordination": 5.622, "mean_bond_length_angstrom": 2.009, "formation_energy_ev_per_atom": -3.473, "static_dielectric_constant": 16.002, "refractive_index": 2.0, "tauc_gap_ev": 5.366, "bulk_modulus_gpa": 121.577, "shear_modulus_gpa": 57.325, "electronic_dielectric_constant": 3.889, "hse06_gap_between_levels_at_gamma_ev": 5.386, "failures": [], "structure_from_the_learned_potential": {"cubic_cell_side_angstrom": 10.708, "positions_angstrom": {"Al": [[4.558, 3.491, 7.79], [7.545, 1.775, 8.61], [0.0, 1.278, 3.03], [5.917, 9.989, 0.635], [2.008, 9.998, 6.879], [5.32, 4.935, 2.555], [2.639, 10.197, 3.584], [0.523, 7.568, 3.946], [3.201, 7.134, 4.325], [8.002, 6.374, 1.568], [4.398, 8.361, 6.357], [9.754, 8.574, 6.623], [1.387, 3.454, 8.086], [9.866, 2.09, 9.961], [5.808, 0.669, 3.286], [3.673, 1.524, 5.398]], "O": [[2.693, 2.601, 4.386], [4.42, 8.521, 4.577], [10.259, 8.371, 10.418], [5.792, 2.384, 8.583], [6.677, 9.791, 3.454], [8.761, 9.918, 5.596], [4.936, 9.859, 7.146], [7.631, 4.693, 5.99], [4.016, 0.477, 3.037], [0.455, 5.923, 0.103], [6.275, 6.202, 1.703], [5.582, 4.992, 8.207], [2.696, 8.414, 6.897], [9.454, 0.782, 8.447], [8.852, 5.139, 2.508], [3.682, 1.952, 7.124], [8.446, 5.834, 8.108], [3.232, 1.497, 0.341], [7.164, 1.984, 3.387], [0.877, 2.379, 9.449], [5.379, 1.312, 4.995], [7.384, 9.298, 10.628], [8.11, 1.257, 10.382], [6.826, 3.822, 0.57], [3.895, 6.479, 5.994], [0.27, 9.92, 6.763], [8.034, 7.686, 2.732], [6.158, 0.778, 1.456], [9.695, 7.628, 4.985], [2.156, 8.46, 3.39], [5.864, 7.61, 7.119], [0.137, 2.67, 6.944], [4.864, 9.884, 9.883], [4.999, 8.718, 1.473], [6.549, 4.605, 3.858], [10.496, 8.778, 2.742], [8.707, 3.161, 8.923], [3.044, 3.873, 8.783], [2.643, 0.021, 5.358], [1.975, 4.358, 6.525], [8.293, 6.28, 10.594], [4.598, 3.358, 2.43], [2.189, 9.257, 0.205], [2.758, 6.74, 9.045], [4.515, 5.193, 0.152], [0.125, 7.382, 7.48], [8.033, 2.201, 6.58], [5.688, 7.386, 9.741], [1.973, 3.907, 1.225], [5.059, 3.811, 6.065], [9.197, 0.499, 2.621], [0.323, 4.966, 8.346], [8.656, 8.664, 8.184], [4.337, 6.252, 3.305], [0.494, 6.321, 2.669], [6.832, 6.984, 4.867], [10.697, 1.397, 4.809], [1.602, 6.684, 5.044], [1.533, 0.556, 2.596], [2.514, 0.039, 8.42], [10.009, 4.679, 5.248], [2.715, 6.871, 1.001], [0.378, 3.056, 3.049], [9.633, 3.033, 0.808], [10.544, 0.457, 0.066], [6.861, 0.137, 8.381]], "Zr": [[0.035, 4.54, 1.678], [8.458, 5.849, 4.4], [5.799, 5.756, 6.244], [8.735, 9.482, 3.578], [6.656, 2.933, 5.087], [6.537, 8.84, 8.522], [2.643, 5.097, 10.403], [0.925, 7.866, 1.19], [6.347, 5.407, 10.04], [4.679, 0.622, 8.386], [1.793, 0.514, 10.241], [7.669, 2.29, 1.381], [1.909, 6.4, 7.102], [0.899, 3.346, 5.098], [9.089, 10.012, 9.888], [9.899, 6.625, 9.219], [9.664, 0.851, 6.437], [9.188, 4.186, 7.261], [3.833, 7.98, 10.502], [3.017, 2.301, 2.228], [5.837, 7.857, 3.16]]}}, "structure_relaxed_by_dft": {"cubic_cell_side_angstrom": 10.694, "positions_angstrom": {"Al": [[4.519, 3.506, 7.787], [7.518, 1.801, 8.584], [0.009, 1.268, 3.038], [5.912, 9.973, 0.667], [1.999, 9.99, 6.87], [5.345, 4.865, 2.335], [2.649, 10.148, 3.578], [0.539, 7.535, 3.945], [3.231, 7.054, 4.29], [8.042, 6.41, 1.521], [4.396, 8.365, 6.328], [9.743, 8.58, 6.614], [1.363, 3.475, 8.083], [9.822, 2.101, 9.938], [5.804, 0.639, 3.309], [3.643, 1.529, 5.404]], "O": [[2.666, 2.588, 4.379], [4.407, 8.484, 4.543], [10.221, 8.345, 10.409], [5.764, 2.405, 8.591], [6.674, 9.746, 3.44], [8.732, 9.912, 5.599], [4.902, 9.865, 7.142], [7.585, 4.677, 5.935], [4.023, 0.423, 3.016], [0.489, 5.9, 0.082], [6.313, 6.254, 1.625], [5.533, 4.994, 8.28], [2.692, 8.406, 6.875], [9.424, 0.823, 8.442], [8.882, 5.167, 2.44], [3.657, 1.972, 7.123], [8.424, 5.882, 7.996], [3.261, 1.488, 0.307], [7.201, 1.902, 3.43], [0.856, 2.404, 9.442], [5.338, 1.33, 4.978], [7.37, 9.275, 10.632], [8.074, 1.265, 10.373], [6.797, 3.839, 0.718], [3.925, 6.473, 5.989], [0.261, 9.937, 6.769], [8.04, 7.654, 2.747], [6.149, 0.78, 1.476], [9.705, 7.647, 4.975], [2.153, 8.421, 3.375], [5.855, 7.639, 7.131], [0.12, 2.683, 6.934], [4.88, 9.883, 9.883], [4.969, 8.709, 1.473], [6.646, 4.574, 3.693], [10.485, 8.752, 2.728], [8.662, 3.197, 8.919], [3.023, 3.899, 8.799], [2.639, 0.011, 5.346], [1.974, 4.354, 6.531], [8.279, 6.24, 10.526], [4.66, 3.252, 2.547], [2.141, 9.27, 0.192], [2.804, 6.715, 9.04], [4.537, 5.023, 0.393], [0.149, 7.403, 7.472], [7.983, 2.224, 6.578], [5.636, 7.35, 9.748], [2.004, 3.877, 1.258], [5.051, 3.857, 6.076], [9.197, 0.488, 2.607], [0.273, 4.966, 8.308], [8.638, 8.68, 8.168], [4.372, 6.186, 3.241], [0.53, 6.296, 2.657], [6.805, 6.946, 4.868], [10.677, 1.4, 4.811], [1.628, 6.63, 5.026], [1.546, 0.551, 2.601], [2.511, 0.044, 8.407], [9.975, 4.688, 5.23], [2.743, 6.88, 0.984], [0.326, 3.051, 3.053], [9.611, 3.026, 0.798], [10.514, 0.469, 0.061], [6.843, 0.157, 8.361]], "Zr": [[0.042, 4.518, 1.656], [8.418, 5.814, 4.341], [5.836, 5.773, 6.345], [8.729, 9.458, 3.586], [6.601, 2.978, 5.014], [6.515, 8.848, 8.539], [2.677, 5.093, 10.456], [0.917, 7.855, 1.186], [6.32, 5.391, 10.108], [4.67, 0.647, 8.396], [1.773, 0.545, 10.211], [7.678, 2.258, 1.436], [1.937, 6.401, 7.098], [0.889, 3.359, 5.083], [9.069, 10.013, 9.877], [9.883, 6.618, 9.172], [9.614, 0.87, 6.425], [9.147, 4.187, 7.224], [3.797, 8.042, 10.468], [3.064, 2.252, 2.223], [5.831, 7.802, 3.133]]}}, "run_times": ["melt and quench on the learned potential PET-MAD-S 1.6 (with VASP's single points, to correct its pressure), 6 runs (98 to 103 atoms): 2,852 to 3,023 s each on 4 vCPUs (Intel Xeon).", "r²SCAN+rVV10 relaxation in VASP, 6 runs (98 to 103 atoms): 255 to 843 s each on 16 vCPUs (AMD EPYC, Intel Xeon).", "r²SCAN response to a field in VASP, 4 runs (98 to 103 atoms): 920 to 1,987 s each on 16 vCPUs (AMD EPYC, Intel Xeon).", "r²SCAN+rVV10 force constants in VASP, 4 runs (98 to 103 atoms): 438 to 1,345 s each on 16 vCPUs (AMD EPYC, Intel Xeon).", "r²SCAN+rVV10 elastic constants in VASP, 6 runs (98 to 103 atoms): 658 to 1,207 s each on 16 vCPUs (AMD EPYC, Intel Xeon).", "HSE06 levels in VASP, 4 runs (98 to 103 atoms): 160 to 249 s each on 16 vCPUs (AMD EPYC, Intel Xeon).", "r²SCAN optical spectrum in VASP, 4 runs (98 to 103 atoms): 467 to 632 s each on 16 vCPUs (AMD EPYC, Intel Xeon)."]}